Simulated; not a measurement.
{"formula": "Ca2MnO4", "space_group": "I4/mmm", "property": "surface energy and band edges", "of": {"face": "(1 0 0)", "termination": "Ca2MnO4, with Ca2MnO4 at 1.85 Å beneath it as cut"}, "method": {"name": "r²SCAN+U (U = 1.7 eV on Mn) on a slab, with HSE06 for the band edges that are marked so", "program": "dft", "known_error": "Magnets with a gap are untested, and on ten faces of other crystals ionisation energies were on average 0.8 eV too low in r²SCAN and 0.4 eV off in HSE06, and up to 1.7 and 1.1 too low. No slab in those tests had a U."}, "notes": ["The slab was started in the crystal's magnetic order, and no other was tried at the face.", "The band edges are the crystal's own, and leave out the face's states in the gap.", "The moments are sizes, for each element's outermost atoms, however deep those lie. Each is within a sphere whose radius is about 0.4 of its atom's shortest bond, so a change in that bond at the face changes the value by that alone.", "The cut breaks 27.5 Ca–O (2.52 to 2.62 Å) and 4.6 Mn–O (1.85 Å) bonds per nm², for the two new faces together.", "With a U, the d or f electrons at a face may have several states, and no other was sought.", "The slab is bare and stoichiometric. A learned potential (PET-OMat) chose its cut and starting positions, from which r²SCAN+U relaxed it, with its middle held. A reconstruction may have been missed.", "The remaining notes are on the crystal's structure and ground state.", "A real form can lie above another if it is made at high pressure or temperature. DFT can also misrank two forms, as r²SCAN puts rutile above anatase, and hcp Co above bcc.", "In our tests on oxides, the gap in r²SCAN with a U missed measured ones by 0.5 eV on average, and was about as often too wide as too narrow.", "r²SCAN+U can choose the wrong magnetic order, or give one to a crystal that really has none."], "caution": "Some of these results are doubtful; see the notes after them.", "structure": {"cell": {"a": 3.692, "c": 11.815}, "sites": [["Ca", "4e", 0, 0, 0.3547], ["Mn", "2a", 0, 0, 0], ["O", "4c", 0, 0.5, 0], ["O", "4e", 0, 0, 0.1628]], "relaxed_in": "r²SCAN+U (U = 1.7 eV on Mn)", "starting_structure": "a calculated one from the Materials Project", "slab": {"atoms": 126, "thickness_A": 16.6, "surface_cell": {"a": 7.38, "b": 11.82, "gamma": 90.0}}}, "values": {"surface_energy_J_per_m2": null, "ionisation_energy_eV": 5.24, "electron_affinity_eV": 3.83, "ionisation_energy_hse06_eV": 5.92, "electron_affinity_hse06_eV": 3.36, "gap_at_face_eV": 0.86, "filled_surface_states_above_valence_top_eV": 0.55, "tensile_surface_stress_averaged_over_directions_N_per_m": 1.5, "outer_atoms_move_out_from_slab_middle_A": {"O": {"least": -0.19, "greatest": 0.11}, "Ca": -0.21, "Mn": -0.1}, "moment_within_spheres_of_topmost_atoms_μB": {"Mn": 2.42}, "their_moment_within_spheres_in_the_crystal_μB": {"Mn": 2.47}}, "ground_state": {"method": "r²SCAN+U", "program": "dft", "energy_above_hull_meV_per_atom": 7, "magnetic_order": "antiferromagnetic"}, "notes_on_the_results": {"notes": ["Relaxed in a learned potential, the crystal would itself distort in this face's cell. That may have lowered the surface energy by up to 0.13 J/m², so it isn't given as a value. The slab's free planes may have distorted too, so its other values are less sure.", "The remaining notes are on the crystal's structure and ground state.", "The crystal lies 7 meV per atom above another structure of this formula, one from the Materials Project in space group I4_1/acd."]}, "run_times": {"this_property": ["The learned potential PET-OMat, first guess at the structure, which DFT may not use (14 atoms): 9 s on 4 vCPUs (AMD EPYC).", "The learned potential PET-OMat, screening and relaxations of candidate slabs, 5 runs: from 44 s (at most 96 atoms, 1 face) to 5.3 min (at most 200 atoms, 4 faces) on 16 vCPUs, summing to 14 min.", "r²SCAN+U relaxation in a fixed cell, 8 runs (spin-polarised, cell with vacuum): from 51 s (28 atoms, 16 k-points, 6 steps) to 3.6 min (70 atoms, 12 k-points, 6 steps) on 16 vCPUs (AMD EPYC), summing to 15 min.", "r²SCAN+U single point, 14 runs (spin-polarised): from 15 s (14 atoms, 84 k-points) to 4.7 min (70 atoms, 20 k-points, cell with vacuum) on 16 vCPUs (AMD EPYC), summing to 21 min.", "r²SCAN+U single point, 4 runs (spin-polarised): from 21 s (14 atoms, 80 k-points) to 87 s (28 atoms, 9 k-points, cell with vacuum) on 4 vCPUs (AMD EPYC), summing to 3.5 min.", "r²SCAN+U single point with band energies, 4 runs (spin-polarised, cell with vacuum): from 2.0 min (42 atoms, 16 k-points, bands at 26 k-points) to 5.6 min (126 atoms, 12 k-points, bands at 14 k-points) on 16 vCPUs (AMD EPYC), summing to 16 min.", "r²SCAN+U single point with band energies (14 atoms, 48 k-points, bands at 1 k-point, spin-polarised): 14 s on 4 vCPUs (AMD EPYC).", "HSE06 single point with band energies (14 atoms, 48 k-points, bands at 3 k-points, spin-polarised): 40 s on 16 vCPUs (AMD EPYC).", "HSE06 single point (84 atoms, 6 k-points, spin-polarised, cell with vacuum): 1.7 h on 32 vCPUs (AMD EPYC).", "HSE06 single point, 3 runs (9 k-points, spin-polarised, cell with vacuum): from 19 min (28 atoms) to 44 min (42 atoms) on 16 vCPUs (AMD EPYC), summing to 1.8 h.", "Together these used 100 vCPU-hours.", "These runs were for 4 cuts of its faces together."]}}